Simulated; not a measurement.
{"formula": "Bi8Se7", "space_group": "P-3m1", "property": "lattice thermal conductivity", "of": {"temperature_K": 600}, "method": {"name": "the phonons' Boltzmann equation with three-phonon, four-phonon and isotope scattering but none by electrons, and wave-like tunnelling between branches, on forces from r²SCAN+rVV10", "program": "The DFT code, phono3py 4.13 and FourPhonon 1.3, with our own scripts for the force constants", "known_error": "In our tests near 300 K, some in PBEsol, crystals that were too anharmonic for this method or had imaginary modes came out at 0.3 to 4 times the measured value."}, "notes": ["An element's sites are numbered in the order in which the structure lists them.", "The supercells' electrons are smeared by 0.2 eV, which weakens any anomaly that comes from the Fermi surface.", "Wavevectors q are in the reciprocal axes of the conventional cell.", "The vibrations are calculated without spin–orbit coupling, which can shift them with such heavy atoms."], "caution": "Some of these results are doubtful; see the notes after them.", "values": {"conductivity_W_per_m_K": null}, "structure": {"cell": {"a": 4.237, "c": 87.811}, "sites": [["Bi", "2c", 0, 0, 0.0685], ["Bi", "2c", 0, 0, 0.1356], ["Bi", "2c", 0, 0, 0.3333], ["Bi", "2c", 0, 0, 0.4004], ["Bi", "2d", "1/3", "2/3", 0.0213], ["Bi", "2d", "1/3", "2/3", 0.0883], ["Bi", "2d", "1/3", "2/3", 0.2861], ["Bi", "2d", "1/3", "2/3", 0.3532], ["Bi", "2d", "1/3", "2/3", 0.4901], ["Bi", "2d", "1/3", "2/3", 0.5571], ["Bi", "2d", "1/3", "2/3", 0.7567], ["Bi", "2d", "1/3", "2/3", 0.8216], ["Se", "1a", 0, 0, 0], ["Se", "2c", 0, 0, 0.1954], ["Se", "2c", 0, 0, 0.265], ["Se", "2c", 0, 0, 0.4603], ["Se", "2d", "1/3", "2/3", 0.1567], ["Se", "2d", "1/3", "2/3", 0.2263], ["Se", "2d", "1/3", "2/3", 0.4217], ["Se", "2d", "1/3", "2/3", 0.6169], ["Se", "2d", "1/3", "2/3", 0.6964], ["Se", "2d", "1/3", "2/3", 0.8819], ["Se", "2d", "1/3", "2/3", 0.9614]], "relaxed_in": "r²SCAN+rVV10", "starting_structure": "a calculated one from the Materials Project"}, "ground_state": {"method": "r²SCAN+rVV10", "program": "dft", "energy_above_hull_meV_per_atom": 6, "magnetic_order": "none"}, "notes_on_the_results": {"notes": ["The conductivity isn't settled, since in displacements as large as thermal motion's at 600 K the cubic forces are 30.3% of the harmonic ones, and we trust force constants of the lattice at rest only up to 30%. The fitted force constants give no imaginary phonon.", "Its phonons' widths are on average 8.1% of their frequencies, where we trust this perturbation theory only up to 8%. The mesh of phonons is too coarse for it. Much of the heat would pass by tunnelling between modes, which this method overestimates in a crystal of weakly bound layers, chains or molecules. The solution itself came to 0.85 W/(m K), as a mean over directions. That and the figures below may be far off, and count as no values. In our tests, crystals that were too anharmonic mostly came out at 0.4 to 0.9 times their measured conductivities, but CuI at 4 times. The force constants were fitted to the forces in 32 randomly displaced supercells, without the long-range forces of Born charges, which need a gap.", "By direction, the solution came to 0.95 W/(m K) in the plane of a and b, and 0.65 along c. The lowest isn't settled, since much of it is tunnelling between modes, which this method overestimates across weakly bound layers or chains.", "In r²SCAN+rVV10 the crystal has no gap, or one of under 0.1 eV. Heat that electrons carry, which is most of a good metal's, is left out, and so is their scattering of phonons. In our test, InAs, InSb and black phosphorus, whose calculated gaps are under 0.1 eV, came within 13% of their measured conductivities. Cu, TiC and θ-TaN came within 15% of the lattice's part in published calculations that have that scattering, but W was 4 times as high. Al was about 2 to 3.5 times as high as published even without it. TiN, HfN, TaC and NbC, which were checked for their high values, were 4 to 9 times as high as published lattice parts.", "The heat capacity is 1.36 MJ/(m³ K). In displacements as large as classical thermal motion's, the cubic forces are 30% of the harmonic ones. The strongest bonds set that figure, which says little of a loosely held atom. Over all the modes, most of which carry little heat, the phonons' widths are on average 8.1% of their frequencies. Four-phonon collisions make 15% of the scattering of those that carry the heat.", "Half of the heat is carried by phonons below 29 cm⁻¹, and nine tenths below 63, in a spectrum that reaches 171. Half is carried by free paths of over 7.2 nm, in modes that hold 2.6% of the heat capacity. Half is carried by phonons that are faster than 1.2 km/s, and half by those that live longer than 6.3 ps. These medians follow whichever modes still carry the heat, so more scattering can raise them.", "By frequency, in steps of 20 cm⁻¹ from zero, the shares of the heat are 25, 45, 16, 7, 2 and 3%, with 3% above 120. By branch, counted from the lowest at each wavevector, the first 6 carry 3, 3, 3, 5, 4 and 10%, and the other 129 together 72%.", "These are the 8 modes with the largest shares of the heat on this mesh of 75 wavevectors, each with its number of equivalent wavevectors, its frequency, speed and lifetime, and their joint share: branch 6 at q = (0, 0, 1/3), ×2, 5 cm⁻¹, 2.1 km/s, 93 ps, 6.6%; branch 4 at q = (0, 0, 1/3), ×2, 4 cm⁻¹, 1.6 km/s, 92 ps, 3.7%; branch 5 at q = (0, 0, 1/3), ×2, 4 cm⁻¹, 1.6 km/s, 92 ps, 3.7%; branch 13 at q = (0, 1/5, 1/3), ×6, 28 cm⁻¹, 1.4 km/s, 5.4 ps, 2.5%; branch 3 at q = (0, 0, 1/3), ×2, 3 cm⁻¹, 2.1 km/s, 420 ps, 2.4%; branch 16 at q = (1/5, 0, 1/3), ×6, 29 cm⁻¹, 1.5 km/s, 4.5 ps, 2.3%; branch 15 at q = (1/5, 0, 1/3), ×6, 29 cm⁻¹, 1.3 km/s, 5.5 ps, 1.9%; branch 15 at q = (1/5, 0, 0), ×6, 28 cm⁻¹, 1.2 km/s, 6.2 ps, 1.9%. The modes nearest Γ also stand for the longer waves that the mesh misses, so their shares, and those of the lowest frequencies, depend on the mesh.", "It would be 18% higher without four-phonon scattering, 1% higher with one isotope of each element, and 5% lower by relaxation times, which treat every collision as resisting the flow. Tunnelling between modes gives 29% of it, or 0.25 W/(m K), which is left out of the shares of the heat above. Our own correction for the longest sound waves, which phono3py's mesh samples poorly, has taken 18% off the conductivity. In grains of 100 nm, whose walls scatter every phonon, it is 0.73 W/(m K), or 86% as much. That includes 0.21 W/(m K) of tunnelling, which was calculated again with the walls' scattering added to the modes' widths. Of the heat in those grains, tunnelling aside, half is carried below 29 cm⁻¹ and nine tenths below 65, and the lowest three branches carry 12%. Tunnelling isn't calculated again for the mean values without four-phonon scattering and with one isotope of each element, but is held at 0.25 W/(m K).", "By the fitted force constants, the lowest optical mode at Γ is 6 cm⁻¹, moving the atoms mostly perpendicular to c, with 78% of its kinetic energy on Bi (13% on Bi5 and 11% on Bi9) and 22% on Se; and the lowest mode of the waves that double the cell, at A, is 3 cm⁻¹, moving the atoms mostly perpendicular to c, with 76% of its kinetic energy on Bi (12% on Bi9 and 12% on Bi10) and 24% on Se. Under 40 cm⁻¹ the fit can be off by tens of cm⁻¹, and can hide a weak instability. A mode can be low because its atoms are heavy, so these shares needn't show which atom is held most loosely.", "At 600 K its phonons are strongly damped. Heat then also shifts their frequencies, which is left out, and can change the value by a third or more.", "In its harmonic spectrum, by frozen waves, a mode at Γ or on the zone's boundary is too soft, beside the calculation's noise, to be sure of its frequency or that it's real.", "The remaining notes are on the crystal's structure and ground state.", "The ground state's bands, in r²SCAN+rVV10, touch or overlap only slightly, and that functional can close a real gap."]}, "run_times": {"this_property": ["Drawing of randomly displaced supercells: 4 s on 4 vCPUs (AMD EPYC).", "r²SCAN+rVV10 single point, 34 runs: from 3.4 min (180 atoms, 9 k-points) to 15 min (225 atoms, 12 k-points) on 16 vCPUs, summing to 3.5 h.", "r²SCAN+rVV10 single point, 2 runs (225 atoms, 16 k-points): 6.2 to 8.6 min each on 32 vCPUs (Intel Xeon).", "phono3py and FourPhonon, phonon Boltzmann transport with three-phonon scattering and randomly sampled four-phonon processes, after a fit of force constants to given forces (45 atoms, 75 three-phonon q-points): 33 min on 16 vCPUs (AMD EPYC).", "Together these used 72 vCPU-hours."]}}